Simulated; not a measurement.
{"formula": "LaSeF", "space_group": "Pnma", "property": "orbital make-up of the electronic states", "method": {"name": "r²SCAN+rVV10, with Löwdin's projections of the states", "program": "our DFT code", "known_error": "In our tests on 61 crystals, our DFT code and VASP agreed within 0.05 eV on a centre and 1 point on a share nine times in ten, but another choice of orbitals often changes a share by 10 to 60% of itself, and typically moves a centre by 0.1 eV, or by 0.3 for an early metal's d and 0.7 for a metal's p."}, "notes": ["Our DFT code projects the states on free atoms' orbitals, made orthogonal by Löwdin's method, and our own script averages over energy, so counts and shares are approximate.", "A shell's centre is the mean energy of the middle 80% of its filled states, over all its element's atoms, and its marks are the means around their 10% and 90% points. Its count includes its share of the bonds, so a formally empty shell has one too.", "What a shell has below the lowest energy that is counted, as in the 2s bands of N, O and F, is left out, so its count can be short.", "Energies are from the valence-band top, and states are counted down to −12 eV. A shell may have gaps between its marks, so its centre is a mean and needn't be a level. Weight in a distant band can pull a mark far out, and the centre too.", "The shares of the highest filled and the lowest empty state are means over any states that are degenerate with them. Those within 0.3 eV can differ, since a flatter band nearby can outweigh that state.", "The rest of the states lies in shells that aren't named, such as most elements' outer s, or in no orbital, as between the atoms. Most metals' empty p shells aren't projected on, so their neighbours' counts and shares take in part of that weight.", "The d shell of La is wide enough to take in part of the neighbours' states, so its weight in the filled states can be too high.", "The f shell of La is empty in the free atom, so its count is mixed in from other states, and its weight in the filled states depends much on the projection.", "r²SCAN puts the empty f levels of La too low, so their share of the lowest empty states can be too high.", "These states are calculated without spin–orbit coupling, which would split Se 4p.", "The remaining notes are on the crystal's structure and ground state.", "The gap in r²SCAN+rVV10 is typically 20 to 30% too narrow, by our tests."], "caution": "The crystal's structure or ground state is in some doubt; see the notes after the results.", "values": {"filled_shells": {"La 5d": {"electrons_per_atom": 1.4, "centre_eV": -2.87, "lower_mark_eV": -9.0, "upper_mark_eV": -0.5}, "La 4f": {"electrons_per_atom": 0.2, "centre_eV": -1.73, "lower_mark_eV": -5.7, "upper_mark_eV": -0.2}, "Se 4p": {"electrons_per_atom": 4.7, "centre_eV": -0.85, "lower_mark_eV": -1.7, "upper_mark_eV": -0.2}, "F 2p": {"electrons_per_atom": 5.5, "centre_eV": -5.0, "lower_mark_eV": -5.8, "upper_mark_eV": -4.4}}, "shares_within_0.3_eV_of_the_valence_band_top_percent": {"Se 4p": 84, "La 5d": 7, "La 4f": 5, "F 2p": 1, "the rest": 3}, "shares_within_0.3_eV_of_the_conduction_band_bottom_percent": {"La 4f": 55, "La 5d": 39, "Se 4p": 1, "F 2p": 1, "the rest": 4}, "shares_of_the_highest_filled_state_percent": {"Se 4p": 86, "La 4f": 7, "La 5d": 3, "F 2p": 1, "the rest": 3}, "shares_of_the_lowest_empty_state_percent": {"La 5d": 62, "La 4f": 30, "F 2p": 3, "Se 4p": 1, "the rest": 3}}, "structure": {"cell": {"a": 10.549, "b": 4.332, "c": 6.597}, "sites": [["La", "4c", 0.087, 0.25, 0.2321], ["Se", "4c", 0.3419, 0.25, 0.0385], ["F", "4c", 0.4538, 0.25, 0.5762]], "relaxed_in": "r²SCAN+rVV10", "starting_structure": "a guess, made by putting other elements into another crystal's structure, and relaxing or resizing it with learned potentials"}, "ground_state": {"method": "r²SCAN+rVV10", "program": "our DFT code", "energy_above_hull_meV_per_atom": 104, "magnetic_order": "none"}, "notes_on_the_results": {"notes": ["The remaining notes are on the crystal's structure and ground state.", "The crystal lies 104 meV per atom above another structure of this formula, one from the Materials Project in space group P6_3/mmc."]}, "run_times": {"this_property": ["Our DFT code, r²SCAN+rVV10 single point with density of states (12 atoms, 72 k-points, 702-point k-mesh for the density of states): 25 s on 16 vCPUs (AMD EPYC)."]}}